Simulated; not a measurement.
{"title": "The residual resistivity of TiSi (FeB type) with C between the sites, 6.2 for each 100 of all its sites", "composition, at.%": {"Ti": 47.1, "Si": 47.1, "C": 5.9}, "the perfect crystal": "TiSi (FeB type), Pnma (62)", "series": ["The residual resistivity of TiSi (FeB type) with C between the sites", "The residual resistivity of TiSi (FeB type) with defects, about 6 for each 100 of all the crystal's sites", "The residual resistivity of conductors with C between the sites, about 6 for each 100 of all the crystal's sites"], "method": "The Kubo–Greenwood formula, summed by our own script on the levels and velocities of plane-wave PAW DFT in VASP 6.6.1, in r²SCAN, PBEsol and LDA, all on structures that PBEsol relaxed at 520 eV on 2×2×2 k-points. Each method has one self-consistent run on each cell, on 8 other inequivalent k-points, at 400 eV, with a Gaussian smearing of 0.1 eV and the PBE PAW datasets C, Si and Ti_pv. The runs have no spin, and no moments were tried. A periodic cell conducts perfectly by itself, so each one's conductivity, as a mean over directions, was summed with an added scattering rate η of 0.1 to 0.5 eV (a Lorentzian's half width), and fitted to 1/(ρ + aη) + cη. The result is the cells' mean ρ, and the extrapolation is our own. The atoms are at rest, so it leaves out phonons, as well as grain boundaries, surfaces, spin–orbit coupling and localisation beyond the cell.", "structures found by": "Three supercells of different shapes each had 96 Ti and 96 Si sites. In each, 12 C atoms were put at random, but at least 2.45 Å apart, on images of one place. That place is the lowest that the learned potential PET-MAD found for a lone one, by relaxing it from 8 holes and points between neighbours. Each cell was shaken and relaxed on PET-MAD, and PBEsol then relaxed its atoms and its cell. The disorder is frozen in, and wasn't annealed. We didn't calculate whether the crystal would hold so much, or would hold it in this form, so a real film may instead have other defects, clusters or a second phase.", "our tests": "We compared about 680 of our results with about 3 defects for each 100 sites, in PBEsol, with the dilute limit by another method and program, which they needn't match exactly. In hosts with ample carriers, about 530 defects with no spin gave a median of 0.99 times that limit, with four fifths between 0.78 and 1.22 times, and all between 0.3 and 2.5. Another 70 weak scatterers, whose limit is under 5 µΩ·cm, gave 0.8 to 2.3 times, and 34 that were run with spin 0.2 to 1.9. In semimetals and other hosts with few carriers, 46 gave 0.1 to 3.3 times. That leaves out the cases that we call unresolved and ten whose guests lay in another place, and no larger amount was compared. The functionals share these errors, so their spread is no bound on them.", "lab check": "This method narrowly passed its lab check on crystals. r²SCAN (or PBEsol, for three with moments) was off by a factor of 1.32 on average, where our limit for passing is 1.35, against the measured residual resistivities of 21 crystals with 2 to 26% of vacancies or solutes. It gave 0.6 to 1.3 times the measured value, but 3.5 times for one nitride whose perfect crystal is unstable. It put in the right order all ten pairs that differ only in amount, and whose measured values differ by over 20%. None had interstitials or exchanged atoms, and none was of NiAl, TiN, Ru, Mo, Rh or Ir.", "doubts": ["The perfect crystal should give zero, but gives 36 µΩ·cm in r²SCAN, 36 µΩ·cm in PBEsol and 36 µΩ·cm in LDA, as the fit can take low transitions between a crystal's own bands for scattering. This value may be too high by about as much.", "Some of these results are doubtful; see the notes after them."], "results": {"PBEsol": {"the same for the perfect crystal, which should give zero, µΩ·cm": 35.9, "states at the Fermi level, per eV and atom": 0.41, "the perfect crystal's states there": 0.27}, "LDA": {"the same for the perfect crystal, which should give zero, µΩ·cm": 36.3, "states at the Fermi level, per eV and atom": 0.42, "the perfect crystal's states there": 0.28}}, "the methods' range, as % of their mean": 2, "the resistivity over the number of defects for each 100 of all the sites, µΩ·cm": {"PBEsol": 21, "LDA": 21}, "each element's rough share of the states at the Fermi level within the atoms' spheres, in r²SCAN, %": {"Ti": 93, "Si": 5, "C": 2}, "the relaxed cells, in PBEsol": {"density, g/cm³": 4.32, "the perfect crystal's density, g/cm³": 4.34, "swelling over the perfect crystal with as many sites, % by volume (unsure by 0.5 points or more)": 2.6, "a guest's mean number of host atoms within 1.25 times its distance from the second nearest": {"Si": 2.0, "Ti": 4.0}, "the largest principal strain of any cell against the perfect crystal, at equal volumes, % (unsure by up to 2 points)": 2.7, "rms move of the atoms from their sites, Å": 0.12, "shortest and typical distance from an atom of the first element to the nearest of the second, Å": {"C–C": [2.79, 3.73], "C–Si": [1.94, 1.98], "C–Ti": [1.99, 2.01], "Si–Si": [2.31, 2.37], "Si–Ti": [2.43, 2.53], "Ti–Ti": [2.94, 3.12]}}, "the first cell": {"vectors, Å": [[-13.385, 0.001, 0.011], [0.001, -14.225, 0.019], [-0.013, -0.02, 15.032]], "atoms, Å": [["C", -7.29, -13.34, 0.86], ["C", -7.43, -2.8, 10.78], ["C", -7.34, -6.09, 10.8], ["C", -6.03, -8.03, 4.17], ["C", -7.38, -9.81, 5.87], ["C", -0.78, -13.33, 10.77], ["C", -12.75, -4.44, 4.28], ["C", -6.05, -4.49, 14.5], ["C", -2.65, -4.48, 8.24], ["C", -9.41, -0.89, 13.44], ["C", -10.64, -13.31, 11.72], ["C", -3.91, -2.68, 11.76], ["Si", -2.97, -9.77, 4.27], ["Si", -3.59, -7.97, 0.66], ["Si", -0.27, -8.02, 1.76], ["Si", -6.35, -9.67, 3.13], ["Si", -3.07, -9.78, 9.29], ["Si", -3.46, -7.97, 5.82], ["Si", -0.3, -7.99, 6.79], ["Si", -6.38, -9.76, 8.5], ["Si", -3.07, -9.77, 14.25], ["Si", -3.57, -8.01, 10.78], ["Si", -0.28, -8.05, 11.79], ["Si", -6.44, -9.8, 13.32], ["Si", -3.06, -6.24, 4.27], ["Si", -3.46, -4.47, 0.82], ["Si", -0.32, -4.45, 1.65], ["Si", -6.44, -6.34, 3.24], ["Si", -2.99, -6.18, 9.27], ["Si", -3.78, -4.49, 5.68], ["Si", -0.21, -4.43, 6.84], ["Si", -6.42, -6.24, 8.21], ["Si", -3.01, -6.21, 14.24], ["Si", -3.48, -4.36, 10.8], ["Si", -0.15, -4.46, 11.85], ["Si", -6.37, -6.12, 13.42], ["Si", -3.17, -2.66, 4.26], ["Si", -3.58, -0.93, 0.79], ["Si", -0.31, -0.88, 1.77], ["Si", -6.42, -2.7, 3.3], ["Si", -2.97, -2.75, 9.14], ["Si", -3.66, -0.91, 5.78], ["Si", -0.33, -0.95, 6.69], ["Si", -6.48, -2.7, 8.11], ["Si", -2.95, -2.71, 14.4], ["Si", -3.63, -1.0, 10.73], ["Si", -0.31, -0.72, 11.78], ["Si", -6.43, -2.82, 13.53], ["Si", -3.08, -13.34, 4.3], ["Si", -3.59, -11.5, 0.75], ["Si", -0.32, -11.56, 1.77], ["Si", -6.36, -13.27, 3.45], ["Si", -3.23, -13.35, 9.24], ["Si", -3.62, -11.54, 5.75], ["Si", -0.33, -11.56, 6.74], ["Si", -6.43, -13.38, 8.31], ["Si", -3.07, -13.38, 14.35], ["Si", -3.72, -11.56, 10.75], ["Si", -0.34, -11.66, 11.8], ["Si", -6.25, -13.41, 13.21], ["Si", -9.95, -9.82, 4.25], ["Si", -10.33, -8.07, 0.78], ["Si", -7.02, -7.98, 1.56], ["Si", -13.11, -9.78, 3.25], ["Si", -9.77, -9.77, 9.37], ["Si", -10.44, -8.02, 5.78], ["Si", -7.05, -8.13, 6.91], ["Si", -13.14, -9.82, 8.29], ["Si", -9.74, -9.86, 14.29], ["Si", -10.39, -8.03, 10.81], ["Si", -6.98, -7.88, 11.82], ["Si", -13.1, -9.83, 13.27], ["Si", -9.74, -6.27, 4.31], ["Si", -10.35, -4.45, 0.77], ["Si", -7.05, -4.44, 1.85], ["Si", -13.1, -6.14, 3.24], ["Si", -9.9, -6.24, 9.28], ["Si", -10.19, -4.47, 5.8], ["Si", -7.02, -4.52, 6.7], ["Si", -13.07, -6.25, 8.29], ["Si", -9.85, -6.29, 14.37], ["Si", -10.43, -4.42, 10.77], ["Si", -7.05, -4.41, 11.79], ["Si", -13.05, -6.27, 13.3], ["Si", -9.7, -2.66, 4.3], ["Si", -10.44, -0.9, 1.0], ["Si", -6.93, -0.81, 1.88], ["Si", -13.11, -2.76, 3.25], ["Si", -9.9, -2.69, 9.23], ["Si", -10.32, -0.89, 5.79], ["Si", -7.0, -0.86, 6.74], ["Si", -13.08, -2.61, 8.29], ["Si", -9.84, -2.54, 14.4], ["Si", -10.34, -0.79, 10.63], ["Si", -6.83, -1.13, 11.78], ["Si", -13.02, -2.64, 13.31], ["Si", -9.79, -13.33, 4.34], ["Si", -10.34, -11.53, 0.79], ["Si", -6.95, -11.63, 1.8], ["Si", -13.15, -13.36, 3.28], ["Si", -9.65, -13.33, 9.13], ["Si", -10.43, -11.58, 5.79], ["Si", -6.98, -11.46, 6.86], ["Si", -13.14, -13.36, 8.11], ["Si", -9.82, -13.47, 14.44], ["Si", -10.22, -11.65, 10.78], ["Si", -6.95, -11.58, 11.82], ["Si", -13.22, -13.29, 13.49], ["Ti", -2.12, -9.76, 1.85], ["Ti", -4.34, -8.0, 3.08], ["Ti", -1.13, -7.96, 4.37], ["Ti", -5.47, -9.77, 0.66], ["Ti", -2.14, -9.8, 6.91], ["Ti", -4.55, -7.99, 8.16], ["Ti", -1.19, -8.02, 9.39], ["Ti", -5.38, -9.64, 5.54], ["Ti", -2.14, -9.84, 11.88], ["Ti", -4.59, -7.95, 13.15], ["Ti", -1.18, -8.02, 14.39], ["Ti", -5.48, -9.72, 10.78], ["Ti", -2.08, -6.25, 1.89], ["Ti", -4.59, -4.51, 3.13], ["Ti", -1.36, -4.42, 4.46], ["Ti", -5.43, -6.11, 0.72], ["Ti", -2.1, -6.09, 6.89], ["Ti", -4.67, -4.46, 8.12], ["Ti", -0.99, -4.43, 9.45], ["Ti", -5.54, -6.42, 5.62], ["Ti", -2.08, -6.19, 11.84], ["Ti", -4.45, -4.35, 13.12], ["Ti", -1.13, -4.46, 14.33], ["Ti", -5.31, -6.14, 10.62], ["Ti", -2.1, -2.68, 1.94], ["Ti", -4.58, -0.86, 3.15], ["Ti", -1.25, -0.94, 4.34], ["Ti", -5.41, -2.79, 0.75], ["Ti", -2.15, -2.8, 6.81], ["Ti", -4.59, -0.98, 8.18], ["Ti", -1.27, -0.81, 9.39], ["Ti", -5.55, -2.67, 5.65], ["Ti", -1.91, -2.64, 11.93], ["Ti", -4.52, -1.12, 13.16], ["Ti", -1.18, -0.91, 14.38], ["Ti", -5.44, -2.77, 10.41], ["Ti", -2.17, -13.33, 1.9], ["Ti", -4.54, -11.51, 3.14], ["Ti", -1.2, -11.58, 4.36], ["Ti", -5.31, -13.34, 0.63], ["Ti", -2.17, -13.36, 6.89], ["Ti", -4.6, -11.52, 8.14], ["Ti", -1.28, -11.67, 9.39], ["Ti", -5.48, -13.29, 5.77], ["Ti", -2.41, -13.36, 11.92], ["Ti", -4.54, -11.55, 13.2], ["Ti", -1.25, -11.54, 14.4], ["Ti", -5.52, -13.43, 10.69], ["Ti", -8.81, -9.8, 1.94], ["Ti", -11.28, -7.97, 3.15], ["Ti", -8.02, -8.19, 4.52], ["Ti", -12.21, -9.8, 0.64], ["Ti", -9.08, -9.82, 6.94], ["Ti", -11.3, -8.05, 8.19], ["Ti", -7.92, -7.89, 9.45], ["Ti", -12.28, -9.79, 5.66], ["Ti", -8.82, -9.77, 11.9], ["Ti", -11.25, -8.08, 13.2], ["Ti", -7.95, -7.98, 14.29], ["Ti", -12.19, -9.88, 10.69], ["Ti", -8.85, -6.26, 1.9], ["Ti", -11.07, -4.45, 3.17], ["Ti", -7.88, -4.51, 4.37], ["Ti", -12.19, -6.24, 0.7], ["Ti", -8.86, -6.32, 6.93], ["Ti", -11.26, -4.45, 8.11], ["Ti", -7.99, -4.47, 9.36], ["Ti", -12.19, -6.14, 5.63], ["Ti", -9.02, -6.2, 11.95], ["Ti", -11.22, -4.43, 13.24], ["Ti", -8.12, -4.45, 14.43], ["Ti", -12.21, -6.27, 10.69], ["Ti", -8.82, -2.62, 1.88], ["Ti", -11.32, -0.92, 3.28], ["Ti", -7.89, -0.85, 4.37], ["Ti", -12.19, -2.67, 0.7], ["Ti", -8.84, -2.66, 6.9], ["Ti", -11.25, -0.84, 8.15], ["Ti", -7.93, -1.04, 9.44], ["Ti", -12.14, -2.76, 5.62], ["Ti", -9.07, -2.55, 11.97], ["Ti", -11.37, -0.68, 12.99], ["Ti", -7.68, -0.86, 14.49], ["Ti", -12.2, -2.55, 10.71], ["Ti", -9.0, -13.33, 1.95], ["Ti", -11.31, -11.61, 3.15], ["Ti", -7.9, -11.42, 4.42], ["Ti", -12.19, -13.33, 0.71], ["Ti", -8.8, -13.29, 6.83], ["Ti", -11.27, -11.58, 8.22], ["Ti", -7.89, -11.56, 9.41], ["Ti", -12.24, -13.37, 5.64], ["Ti", -8.65, -13.56, 12.08], ["Ti", -11.25, -11.72, 13.13], ["Ti", -7.88, -11.76, 14.43], ["Ti", -12.19, -13.29, 10.43]]}, "notes_on_the_results": {"doubts": ["The perfect crystal has few or slow carriers, which so few k-points sample poorly, so with few or weak defects the value may be off severalfold."]}, "run_times": ["relaxations with the learned potential PET-MAD, and not DFT, 5 runs (57 to 204 atoms): 32 to 41 s each on 4 vCPUs (AMD EPYC).", "PBEsol relaxation, in VASP, 4 runs (192 to 204 atoms): 1,338 to 3,449 s each on 32 vCPUs (AMD EPYC).", "r²SCAN single point with optical matrix elements, in VASP, 6 runs (192 to 204 atoms): 2,286 to 3,441 s each on 32 vCPUs (AMD EPYC, Intel Xeon).", "PBEsol single point with optical matrix elements, in VASP, 6 runs (192 to 204 atoms): 1,099 to 2,567 s each on 32 vCPUs (AMD EPYC).", "LDA single point with optical matrix elements, in VASP, 6 runs (192 to 204 atoms): 1,173 to 2,692 s each on 32 vCPUs (AMD EPYC)."]}